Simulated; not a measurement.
{"step": "Rh(C2H4)2(Cp)* → Rh(C2H4)2* + (Cp)*", "abbreviations": {"Cp": "cyclopentadienyl, C5H5"}, "face": "Rh(111)", "about": "Part of a network of reactions for the thermal atomic layer deposition of Rh on itself. The slab was cut from the crystal at rev-vdW-DF2's lattice (a = 3.811 Å), and is 6.6 Å thick, with its lowest 50% of atoms held. In rev-vdW-DF2's tests of this slab with Cl, CO and an adatom, a finer k-mesh than the energies' moved an energy of adsorption by up to 0.01 eV (0.6%), a wider cell (where the site was the same) by 0.04 eV (2.1%), and more held layers by 0.06 eV (3.0%), where the percentages are of those energies' mean size. The clean slab has no moment in rev-vdW-DF2, but r²SCAN+rVV10 has a magnetic state that is 3 meV an atom lower, which isn't used.", "method": "Plane-wave PAW DFT in our DFT code. rev-vdW-DF2 made the structures and vibrations, from starts that learned potentials proposed, and r²SCAN+rVV10, optB88-vdW and RPBE are single points on those structures. optB88-vdW is close kin to rev-vdW-DF2, so their agreement shows little, and RPBE has no dispersion, so it binds large fragments too weakly. A star marks what is adsorbed. Each fragment is alone in its cell on a clean face, where a film that grows is crowded and rough. Energies are electronic, with no zero-point energy unless they say so. The slab is Rh100, with its lowest 50 atoms held, in a cell of 1.57 nm² by 27.5 Å, with a dipole correction. Its k-mesh is 2×2 shifted for structures and 3×3 for energies, which are extrapolated from a Gaussian smearing of 0.2 eV. Each energy had a search for lower electronic states. rev-vdW-DF2's also tested for a magnet, and the other methods have spin only where it found one. Wavenumbers are with the slab held still, so by the reduced mass the stretch of a bond to one of its atoms is too low, by up to about half where that atom is much the lighter. Reactants and products are each at their lowest found, and apart, from runs that aren't among those timed here. For a metal complex that any cycle doses, a whole silane, H2, O2, O3 and N2O, that is only among the forms in which it lands from the gas. Free molecules and solids were relaxed in rev-vdW-DF2 too, in cells and meshes of their own, and each method has one cutoff for them and the slab. Atoms count as bonded within 1.22 times the sum of their covalent radii plus 0.1 Å, and hollows of different stacking aren't told apart.", "search": "The learned potential PET-MAD began 32 scans, and refined the lowest, which it also tried at 24 other places. Another learned potential climbed from 32 copies of the lowest tops. DFT tried 3 of the lowest paths, and a lower one may exist. Moves between sites and conformers are taken to be faster than the step. One calculator jumped between all these structures, which is the likely cause of any warning on its trajectory's energy.", "known_errors": ["Against 15 barriers of small molecules on Ru, Rh, Ir and NiAl, derived from measurements (three are those of functionals that match molecular beams, one of them RPBE), the mean absolute error was 0.41 eV (46% of the mean size) in rev-vdW-DF2, 0.50 (55%) in r²SCAN+rVV10, 0.35 (39%) in optB88-vdW and 0.16 (18%) in RPBE. On average rev-vdW-DF2 put the 7 from the gas 0.56 eV (77%) too low, the 5 splittings on the surface 0.29 eV (31%) too low and the 3 recombinations 0.28 eV (22%) too high. In rev-vdW-DF2, 29 differences between them of over 0.2 eV (0.87 on average) were 58% off, and 86% had the right sign. So rev-vdW-DF2 missed our pass mark (0.2 eV and 25%, with differences under 50% off and 85% right in sign). RPBE met it. Trends between faces are barely tested. No measured case had a halogen, a precursor or a large ligand, or was on Mo or a silicide.", "In all 26 whole reactions that were checked against tabulated enthalpies (of metal halides, carbonyls and RuO₄), all four methods put the way from the gaseous precursor to the film too far uphill, by a mean 1.6 to 1.9 eV a molecule (47% to 57% of the mean size). Their spread doesn't show this error, and how it's shared among the steps is unknown.", "A random 162 steps were searched again on PET-MAD alone, about three times as hard and from another seed. In rev-vdW-DF2 its top was over 0.1 eV lower (about 14% of a typical barrier) in 24, and that much higher in 11. Only 10 of the lower ones were converged saddles that lead to the products, and those were at most 0.5 eV lower.", "As a test of the program alone, VASP made r²SCAN+rVV10 single points on the same structures for 1099 steps of smaller fragments without spin. Its barriers differed from our DFT code's by a mean 0.004 eV (0.6% of their mean size), and by at most 0.03."], "outcome": "On the lowest proposed path DFT couldn't converge this step's saddle, so the barrier is only an estimate, which may be too high or too low. The top is no stationary point: DFT relaxed it with its reacting coordinates held where PET-MAD's path was highest, and with springs on any other bond within the adsorbate that was about to part. Its distances from the slab were held too, as a first relaxation slid away from that point or was otherwise unsound. ", "reaction_energy_eV": {"rev-vdW-DF2": -1.89, "r²SCAN+rVV10": -2.1, "optB88-vdW": -1.87, "RPBE": -1.26, "range": "0.84 eV, 47% of their mean size (0.23 eV without RPBE)", "signs": "agree"}, "in_rev-vdW-DF2": {"apart": {"Rh(C2H4)2(Cp)*": "C to 1 Rh (×5)", "Rh(C2H4)2*": "Rh to 3 Rh; C to 1 Rh", "(Cp)*": "C to 1 Rh (×5)"}, "at_the_top": {"bonds_to_the_slab_Å": {"C14–Rh(s)": [2.19], "C16–Rh(s)": [2.21], "C18–Rh(s)": [2.27], "C20–Rh(s)": [2.28], "C22–Rh(s)": [2.13]}, "own_bonds_Å": {"Rh1–C2": 2.14, "Rh1–C5": 2.1, "C2–C5": 1.41, "Rh1–C8": 2.12, "Rh1–C11": 2.13, "C8–C11": 1.41, "C14–C16": 1.44, "Rh1–C18": 2.25, "C16–C18": 1.47, "Rh1–C20": 2.27, "C18–C20": 1.47, "C14–C22": 1.48, "C20–C22": 1.48}, "bader_charge_e": 0.03, "bader_charges_e": {"Rh1": 0.42, "C2": -0.09, "C5": -0.07, "C8": -0.07, "C11": -0.09, "C14": -0.09, "C16": -0.09, "C18": -0.2, "C20": -0.2, "C22": -0.08}, "work_function_eV": {"clean": 5.42, "with_it": 4.35}, "d_band_centre_of_the_bonded_atoms_when_clean_eV": -1.77, "largest_move_of_a_slab_atom_Å": 0.16, "structure_Å": "Rh1 0.00 0.00 4.35; C2 -1.75 0.52 5.47; H3 -1.56 1.29 6.22; H4 -2.54 0.77 4.75; C5 -1.39 -0.82 5.69; H6 -1.91 -1.64 5.18; H7 -0.93 -1.12 6.64; C8 1.19 0.54 6.02; H9 1.62 1.52 5.82; H10 0.64 0.47 6.96; C11 1.74 -0.61 5.43; H12 1.59 -1.60 5.88; H13 2.59 -0.54 4.75; C14 -0.51 -2.11 2.16; H15 -0.70 -3.12 2.54; C16 -1.47 -1.04 2.23; H17 -2.49 -1.14 2.60; C18 -0.74 0.24 2.24; H19 -1.20 1.22 2.40; C20 0.70 -0.07 2.20; H21 1.52 0.64 2.37; C22 0.85 -1.54 2.12; H23 1.68 -2.05 2.63; Rh(s) -1.36 -1.83 0.16; Rh(s) 0.00 0.55 0.12; Rh(s) 1.36 -1.82 0.07"}}, "notes": ["Rh(C2H4)2(Cp)* is taken as it lands from the gas, with no full bond from its Rh to the slab. A form with one may be much lower, and may be the one in which it lands on another face.", "Whatever has over nine atoms other than H is in a wider cell than the rest. Each energy is taken against its own cell's clean slab.", "In RPBE the reactant lies above the free molecule at this structure, so that method's rates here mean little."], "run_times": ["a search for a fragment's poses with the learned potential PET-MAD (123 atoms): 1,338 s on 16 vCPUs (AMD EPYC).", "a search for a step's saddles with the learned potential PET-MAD (123 atoms): 3,791 s on 16 vCPUs (AMD EPYC).", "rev-vdW-DF2 search for a saddle and its ends in our DFT code, with the learned potential PET-MAD choosing the steps, 3 runs (123 atoms): 1,348 to 11,000 s each on 16 vCPUs (AMD EPYC).", "rev-vdW-DF2 relaxation of a slab in our DFT code (100 atoms): 59 s on 16 vCPUs (AMD EPYC).", "rev-vdW-DF2 single point on a slab in our DFT code, with a search for lower electronic states, 3 runs (100 to 123 atoms): 39 to 1,429 s each on 16 vCPUs (AMD EPYC).", "r²SCAN+rVV10 single point on a slab in our DFT code, with a search for lower electronic states, 2 runs (100 to 123 atoms): 298 to 606 s each on 16 vCPUs (AMD EPYC).", "optB88-vdW single point on a slab in our DFT code, with a search for lower electronic states, 2 runs (100 to 123 atoms): 86 to 257 s each on 16 vCPUs (AMD EPYC).", "RPBE single point on a slab in our DFT code, with a search for lower electronic states, 2 runs (100 to 123 atoms): 68 to 129 s each on 16 vCPUs (AMD EPYC, Intel Xeon).", "searches for saddles and their ends with a learned potential, and not DFT (123 atoms): 13 s on one shared H100.", "rev-vdW-DF2 relaxation of a held top in our DFT code, with the learned potential PET-MAD choosing the steps, 2 runs (123 atoms): 200 to 267 s each on 16 vCPUs (AMD EPYC).", "rev-vdW-DF2 force constants of an adsorbate by finite differences in our DFT code, 4 runs (123 atoms): 1,680 to 2,276 s each on 16 vCPUs (AMD EPYC)."]}